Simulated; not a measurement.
{"formula": "LiPuOTe", "space_group": "P4/nmm", "property": "magnetic ground state among collinear orders", "method": {"name": "r²SCAN", "program": "dft", "known_error": "On compounds of Ce, Yb and the actinides in our tests, it told rightly whether a magnet has a net moment or is an antiferromagnet in 29 of 41, and gave moments to 30 of 43 that have no magnetic order."}, "notes": ["The moments are spins alone, and a site's is that within a sphere whose radius is about 0.4 of its atom's shortest bond.", "The values with spin–orbit coupling rest on a further run, with no atom moved and the spins started along c. All the others leave it out. A small change in an actinide's spin doesn't show that the coupling matters little.", "A partly filled 5f shell has several states in r²SCAN, and a calculation can end in one that is up to 0.1 eV per atom above the lowest, with another gap and another ranking of the magnetic orders.", "The moments on plutonium are the spins alone, without the orbital moment, which opposes the spin and is usually as large or larger. The real moments on plutonium, and their order, may be quite different, or they may vanish. With five 5f electrons plutonium's real moment is about 1 μB at most, and with six it is zero, so a larger spin here doesn't mean a larger real moment.", "r²SCAN puts the filled 5f levels of plutonium too high and the empty ones too low, so the real gap may be much wider than r²SCAN's."], "caution": "Some of these results are doubtful; see the notes after them.", "values": {"magnetic_order": "ferromagnetic", "kind_of_order_is_decided_in_this_method": false, "net_moment_μB_per_formula_unit": 5.0, "magnetisation_T": 0.71, "site_moments_μB": {"Pu": 4.41, "O": -0.04}, "with_spin_orbit": {"sizes_of_spin_moments_μB": {"Pu": 4.23}, "net_spin_moment_μB_per_formula_unit": 4.84}, "without_it_on_the_same_k_points": {"sizes_of_spin_moments_μB": {"Pu": 4.41}, "net_spin_moment_μB_per_formula_unit": 5.0}, "list_of_orders_from_another_structure_or_filling": [{"order": "spins opposed in 1/4 of the Pu–Pu pairs at 3.71 Å, half at 4.11 Å and 1/4 at 7.85 Å", "energy_meV_per_magnetic_atom": -165}, {"order": "spins opposed in half of the Pu–Pu pairs at 3.71 Å, all at 4.11 Å and half at 7.85 Å", "energy_meV_per_magnetic_atom": -127}, {"order": "spins opposed in half of the Pu–Pu pairs at 3.71 Å, half at 4.11 Å and half at 7.85 Å", "energy_meV_per_magnetic_atom": -116}, {"order": "spins opposed in none of the Pu–Pu pairs at 3.71 Å, none at 4.11 Å and all at 7.85 Å", "energy_meV_per_magnetic_atom": -35}, {"order": "parallel spins", "energy_meV_per_magnetic_atom": 0}, {"order": "spins opposed in all of the Pu–Pu pairs at 3.71 Å, none at 4.11 Å and none at 7.85 Å", "energy_meV_per_magnetic_atom": 83}]}, "structure": {"origin_choice": 2, "cell": {"a": 4.123, "c": 9.617}, "sites": [["Li", "2a", 0.75, 0.25, 0], ["Pu", "2c", 0.25, 0.25, 0.3808], ["O", "2b", 0.75, 0.25, 0.5], ["Te", "2c", 0.25, 0.25, 0.8133]], "relaxed_in": "r²SCAN", "starting_structure": "a calculated one from the Alexandria database"}, "ground_state": {"method": "r²SCAN", "program": "dft", "energy_above_hull_meV_per_atom": 31}, "notes_on_the_results": {"notes": ["By their coarse meshes of k-points, the list's energies can be several meV off.", "The magnetic order is undecided, since an order that lay near or below parallel spins in rougher runs has no final run on this structure. The values are for the lowest that has one.", "This is the lowest state found from seven collinear starts. The list's distances and energies, per Pu, are from rougher runs with fewer k-points, on the structure to which parallel spins first relaxed. With the two compared states relaxed and with the full k-points, the best other state lies 2.9 meV per Pu higher. The list leaves out further states, from +84 up.", "Parallel spins gain 170 meV per Pu by a distortion that changes the crystal's symmetry, to which an opposed order led. Much of that gain may come from another filling of the f orbitals, and not from the atoms' moves.", "Another order, which lay 35 meV per Pu below parallel spins in the rougher runs, has no final run on this state's structure. So their lead may be smaller.", "The list is from before parallel spins gained 170 meV per Pu, so its differences hold much of that gain, and aren't couplings of the spins.", "The ground state's band edges weren't searched for again with spin–orbit coupling, so its gap with that may be too wide."]}}